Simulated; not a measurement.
{"formula": "NaBS2", "space_group": "R-3c", "property": "surface energy and band edges", "of": {"face": "(1 1 -2 0)", "termination": "Na (out of Na2S), with NaS (out of Na2S) at 0.54 Å and S at 2.19 Å beneath it as cut"}, "method": {"name": "r²SCAN on a slab, with HSE06 for the band edges that are marked so", "program": "dft", "known_error": "In our tests on ten faces, ionisation energies were on average 0.4 eV off in HSE06 and 0.8 in r²SCAN, and up to 1.1 and 1.7 too low (MgO), and seven faces' affinities 0.3 and 0.4 eV off on average, and up to 0.9 and 1.2; the surface energy is untested."}, "notes": ["The cut isn't flat, but goes round some atoms.", "The cut breaks 24.6 Na–S (2.95 to 3.43 Å) bonds per nm², for the two new faces together.", "The slab is bare and stoichiometric. A learned potential (PET-OMat) chose its cut and starting positions, from which r²SCAN relaxed it, with its middle held. A reconstruction may have been missed.", "The remaining notes are on the crystal's structure and ground state.", "The gap in r²SCAN is typically 20 to 30% too narrow, by our tests."], "values": {"surface_energy_J_per_m2": 0.31, "ionisation_energy_eV": 4.53, "electron_affinity_eV": 1.69, "ionisation_energy_hse06_eV": 4.96, "electron_affinity_hse06_eV": 1.46, "gap_at_face_eV": 2.84, "tensile_surface_stress_averaged_over_directions_N_per_m": -0.1, "outer_atoms_move_out_from_slab_middle_A": {"Na": -0.5}}, "structure": {"cell": {"a": 15.09, "c": 7.475}, "sites": [["Na", "18e", 0.4624, 0, 0.25], ["B", "18e", 0.1182, 0, 0.25], ["S", "18e", 0.2354, 0, 0.25], ["S", "18e", 0.8764, 0, 0.25]], "relaxed_in": "r²SCAN", "starting_structure": "a measured one from the Crystallography Open Database", "slab": {"atoms": 72, "thickness_A": 22.6, "surface_cell": {"a": 7.47, "b": 9.06, "gamma": 74.0}}}, "ground_state": {"method": "r²SCAN", "program": "dft", "energy_above_hull_meV_per_atom": 3, "magnetic_order": "none"}, "notes_on_the_results": {"notes": ["Another cut of this face gives 0.27 J/m²."]}, "run_times": {"this_property": ["The learned potential PET-OMat, first guess at the structure, which DFT may not use (24 atoms): 10 s on 4 vCPUs (AMD EPYC).", "The learned potential PET-OMat, screening and relaxations of candidate slabs, 3 runs (at most 128 atoms): from 2.0 min (1 face) to 9.7 min (13 faces) on 16 vCPUs (AMD EPYC), summing to 15 min.", "r²SCAN relaxation in a fixed cell, 8 runs (cell with vacuum): from 19 s (48 atoms, 6 k-points, 5 steps) to 94 s (192 atoms, 4 k-points, 6 steps) on 16 vCPUs (AMD EPYC), summing to 5.0 min.", "r²SCAN single point, 10 runs (cell with vacuum): from 12 s (48 atoms, 4 k-points) to 42 s (192 atoms, 4 k-points) on 16 vCPUs (AMD EPYC), summing to 3.9 min.", "r²SCAN single point, 5 runs: from 14 s (24 atoms, 40 k-points) to 42 s (48 atoms, 4 k-points, cell with vacuum) on 4 vCPUs (AMD EPYC), summing to 2.0 min.", "r²SCAN single point with band energies, 4 runs (cell with vacuum): from 38 s (72 atoms, 9 k-points, bands at 17 k-points) to 1.9 min (192 atoms, 4 k-points, bands at 6 k-points) on 16 vCPUs (AMD EPYC), summing to 4.4 min.", "r²SCAN single point with band energies (24 atoms, 3×3×3 k-mesh, bands at 1 k-point): 8 s on 4 vCPUs (AMD EPYC).", "HSE06 single point with band energies (24 atoms, 3×3×3 k-mesh, bands at 2 k-points): 31 s on 16 vCPUs (AMD EPYC).", "HSE06 single point, 4 runs (cell with vacuum): from 55 s (48 atoms, 4 k-points) to 88 s (120 atoms, 1 k-point) on 16 vCPUs (AMD EPYC), summing to 4.4 min.", "Together these used 8.9 vCPU-hours.", "These runs were for 4 cuts of its faces together."]}}